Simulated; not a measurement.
{"formula": "Sr2Ca2P2O", "space_group": "I4/mmm", "property": "orbital make-up of the electronic states", "method": {"name": "r²SCAN, with Löwdin's projections of the states", "program": "our DFT code", "known_error": "In our tests on 61 crystals, our DFT code and VASP agreed within 0.05 eV on a centre and 1 point on a share nine times in ten, but another choice of orbitals often changes a share by 10 to 60% of itself, and typically moves a centre by 0.1 eV, or by 0.3 for an early metal's d and 0.7 for a metal's p."}, "notes": ["Our DFT code projects the states on free atoms' orbitals, made orthogonal by Löwdin's method, and our own script averages over energy, so counts and shares are approximate.", "A shell's centre is the mean energy of the middle 80% of its filled states, over all its element's atoms, and its marks are the means around their 10% and 90% points. Its count includes its share of the bonds, so a formally empty shell has one too.", "What a shell has below the lowest energy that is counted, as in the 2s bands of N, O and F, is left out, so its count can be short.", "Energies are from the valence-band top, and states are counted down to −12 eV. A shell may have gaps between its marks, so its centre is a mean and needn't be a level. Weight in a distant band can pull a mark far out, and the centre too.", "The shares of the highest filled and the lowest empty state are means over any states that are degenerate with them. Those within 0.3 eV can differ, since a flatter band nearby can outweigh that state.", "The rest of the states lies in shells that aren't named, such as most elements' outer s, or in no orbital, as between the atoms. Most metals' empty p shells aren't projected on, so their neighbours' counts and shares take in part of that weight.", "The empty d shells of Sr and Ca are projected on for the shares, and not for the counts.", "The d shells of Sr and Ca are wide enough to take in part of the neighbours' states, so their weight in the filled states can be too high.", "The remaining notes are on the crystal's structure and ground state.", "The gap in r²SCAN is typically 20 to 30% too narrow, by our tests."], "structure": {"cell": {"a": 4.56, "c": 15.808}, "sites": [["Sr", "4e", 0, 0, 0.1716], ["Ca", "4c", 0, 0.5, 0], ["P", "4e", 0, 0, 0.369], ["O", "2a", 0, 0, 0]], "relaxed_in": "r²SCAN", "starting_structure": "a calculated one, made by putting other elements into a structure from the Materials Project or the Crystallography Open Database and relaxing it with the learned potential PET-OMat"}, "values": {"filled_shells": {"P 3p": {"electrons_per_atom": 5.0, "centre_eV": -1.05, "lower_mark_eV": -1.9, "upper_mark_eV": -0.4}, "O 2p": {"electrons_per_atom": 5.4, "centre_eV": -3.4, "lower_mark_eV": -4.0, "upper_mark_eV": -2.5}}, "shares_within_0.3_eV_of_the_valence_band_top_percent": {"P 3p": 82, "Sr 4d": 9, "O 2p": 3, "Ca 3d": 2, "the rest": 4}, "shares_within_0.3_eV_of_the_conduction_band_bottom_percent": {"Sr 4d": 77, "Ca 3d": 13, "P 3p": 5, "the rest": 5}, "shares_of_the_highest_filled_state_percent": {"P 3p": 94, "O 2p": 3, "the rest": 3}, "shares_of_the_lowest_empty_state_percent": {"Sr 4d": 80, "Ca 3d": 15, "the rest": 5}}, "ground_state": {"method": "r²SCAN", "program": "our DFT code", "energy_above_hull_meV_per_atom": 0, "magnetic_order": "none"}, "run_times": {"this_property": ["Our DFT code, r²SCAN single point with density of states, 2 runs (7 atoms, 6×6×6 k-mesh, 13×13×13 k-mesh for the density of states): 8 to 9 s each on 16 vCPUs (AMD EPYC).", "Of these, the runs added for the analysis of the shells (methods run: r²SCAN) used 2.1 vCPU-minutes.", "Of these, the runs added for the analysis of the band edges (methods run: r²SCAN) used 2.4 vCPU-minutes.", "A calculation may also rest on runs that weren't added for it."]}}